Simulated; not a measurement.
{"formula": "NaPHSe3", "space_group": "C2/m", "property": "band gap", "method": {"name": "HSE06, without phonons or spin–orbit coupling, but for the values that name the coupling", "program": "dft", "known_error": "In our tests on 150 semiconductors to which it gave 1 to 4 eV, HSE06 missed the measured gap by 0.3 eV on average, and was up to about 1 eV too narrow in ionic ones."}, "notes": ["HSE06's band edges were sought on its k-mesh, at points where the ground state's bands lie at or near their edges, and where its own levels pointed to a narrower gap. So a place that symmetry doesn't fix is usually taken from those bands, and is only rough.", "Coordinates of k are in the reciprocal axes of the conventional cell."], "values": {"band_gap_eV": 2.14, "gap_type": "indirect", "valence_top_at": "near k = (0.12, 0, −0.31)", "conduction_bottom_at": "Γ", "least_direct_gap_eV": 2.2, "least_direct_gap_at": "Γ", "band_gap_with_spin_orbit_eV": 2.14}, "structure": {"cell": {"a": 11.757, "b": 7.591, "c": 6.928, "beta": 116.23}, "sites": [["Na", "4i", 0.207, 0, 0.6834], ["P", "4i", 0.4706, 0, 0.3211], ["H", "4g", 0, 0.2701, 0], ["Se", "4i", 0.269, 0, 0.1472], ["Se", "8j", 0.0709, 0.2631, 0.2836]], "relaxed_in": "r²SCAN", "starting_structure": "a calculated one from the Alexandria database"}, "ground_state": {"method": "r²SCAN", "program": "dft", "energy_above_hull_meV_per_atom": 42, "band_gap_eV": 1.58, "magnetic_order": "none"}, "notes_on_the_results": {"notes": ["At their nearest, the two edges' k-points lie 0.29 Å⁻¹ apart.", "Spin–orbit coupling doesn't change the gap in r²SCAN on this structure, and so is taken not to change HSE06's."]}, "run_times": {"this_property": ["HSE06 single point with band energies (12 atoms, 36 k-points, bands at 7 k-points): 12 s on 16 vCPUs (Intel Xeon).", "r²SCAN+SOC single point with band energies (12 atoms, 36 k-points, with a search for the band edges over many further k-points): 11 s on 16 vCPUs (Intel Xeon).", "Together these used 6.1 vCPU-minutes.", "Of these, the runs added for a study of the band edges with spin–orbit coupling (methods run: r²SCAN+SOC) used 2.9 vCPU-minutes.", "A calculation may also rest on runs that weren't added for it."]}}